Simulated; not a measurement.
{"formula": "Rb2Cd3O4", "space_group": "C2/c", "property": "relaxed structure and formation energy", "method": {"name": "r²SCAN", "program": "dft", "known_error": "On oxides and halides in our tests, it missed measured formation enthalpies by 0.07 eV per atom and volumes by 1% on average. Its competing phases and elements may have used any of our builds. Put on one zero, their energies agreed within 0.13 meV per atom in nine of ten, but about one magnetic run in fifty ended in another state."}, "notes": ["A learned potential took the relaxation's first steps, and DFT finished it. No distortion of lower symmetry was looked for, except any that an order of spins or orbitals brings, so the crystal may be unstable against one.", "The hull is built from a list of measured and predicted phases of these elements, in the same method. Most of those were relaxed by a learned potential and then loosely by DFT, which in a few left the potential's cell as it was.", "A label such as Cd1 counts that element's sites, in the structure's order.", "The formation energy is relative to bcc Rb, hcp Cd and O₂ molecules.", "Our list of phases has no other structure of this formula, so none was compared.", "The gap of an oxide of Zn, Cd, In or tetravalent Sn in r²SCAN is often half the real one."], "values": {"formation_energy_eV_per_atom": -1.252, "energy_above_hull_meV_per_atom": 4, "cohesive_energy_eV_per_atom": 3.04, "band_gap_eV": 1.17, "gap_is_direct": true, "least_direct_gap_eV": 1.17, "density_g_per_cm3": 5.61, "volume_Å3_per_atom": 18.81, "magnetic_order": "none", "dimensions_of_bonding": 3, "is_polar": false, "nearest_neighbours_Å": {"Cd–O": 2.15, "Rb–O": 2.86}, "neighbours": {"Rb": "6 O at 2.86 to 3.27 Å", "Cd1": "4 O (2 at 2.21 and 2 at 2.27 Å) [CdO₄, with angles of 88, 95, 116 and 138°]", "Cd2": "4 O at 2.15 to 2.22 Å [CdO₄, with angles of 91, 109, 114 and 117°]", "O1": "3 Cd (1 at 2.19, 1 at 2.21 and 1 at 2.27 Å) and 3 Rb (1 at 2.95, 1 at 2.98 and 1 at 3.13 Å)", "O2": "3 Cd (1 at 2.15, 1 at 2.21 and 1 at 2.22 Å) and 3 Rb (1 at 2.86, 1 at 3.06 and 1 at 3.27 Å)"}, "shortest_distances_of_other_pairs_Å": {"Cd–Cd": 3.11, "Rb–Cd": 3.53, "Rb–Rb": 3.54}, "lowest_mixture_of_other_formulas": [{"formula": "Rb2Cd2O3", "space_group": "P2_1/c", "share_of_atoms": 0.778, "formation_energy_eV_per_atom": -1.256, "structure_is_from": "the Materials Project"}, {"formula": "CdO", "space_group": "Fm-3m", "share_of_atoms": 0.222, "formation_energy_eV_per_atom": -1.257, "structure_is_from": "the Materials Project"}], "energy_above_that_mixture_meV_per_atom": 4}, "structure": {"cell": {"a": 15.849, "b": 6.902, "c": 6.406, "beta": 104.84}, "sites": [["Rb", "8f", 0.1175, 0.11, 0.4751], ["Cd", "4e", 0, 0.5264, 0.25], ["Cd", "8f", 0.1867, 0.3852, 0.0818], ["O", "8f", 0.0504, 0.3049, 0.0497], ["O", "8f", 0.2283, 0.3634, 0.7792]], "relaxed_in": "r²SCAN", "before_relaxation": {"source": "a guess, made by putting other elements into another crystal's structure, and relaxing or resizing it with learned potentials", "space_group": "C2/c", "cell": {"a": 15.89, "b": 6.961, "c": 6.352, "beta": 104.29}, "sites": [["Rb", "8f", 0.1193, 0.1163, 0.4816], ["Cd", "4e", 0, 0.5247, 0.25], ["Cd", "8f", 0.1867, 0.3851, 0.0784], ["O", "8f", 0.0513, 0.3069, 0.0497], ["O", "8f", 0.2336, 0.369, 0.7796]]}}, "notes_on_the_results": {"notes": ["Through its 4 O, Cd1 shares edges with 2 Cd, and corners with 4 Cd (Cd–O–Cd 94 to 105°). Through its 4 O, Cd2 shares an edge with 1 Cd, and corners with 6 Cd (Cd–O–Cd 94 to 157°). That count leaves out Rb.", "The relaxed crystal is itself among the listed phases, one built by analogy with a form of Rb₂Zn₃O₄.", "No moments survive from a start with parallel spins.", "The band gap is direct, at Γ."]}, "run_times": {"relaxation_and_ground_state": ["The learned potential PET-MAD, first guess at the structure, which DFT may not use (18 atoms): 14 s on 4 vCPUs (AMD EPYC).", "r²SCAN single point (18 atoms, 32 k-points, spin-polarised): 35 s on 4 vCPUs (Intel Xeon).", "r²SCAN single point (18 atoms, 120 k-points): 9 s on 16 vCPUs (Intel Xeon).", "r²SCAN relaxation (18 atoms, 32 k-points, 6 steps): 17 s on 16 vCPUs (Intel Xeon).", "r²SCAN single point with band energies (18 atoms, 32 k-points, bands at 67 k-points): 11 s on 16 vCPUs (Intel Xeon).", "r²SCAN single point with band energies (18 atoms, 32 k-points, bands at 5 k-points): 17 s on 4 vCPUs (Intel Xeon).", "Together these used 14 vCPU-minutes."]}}